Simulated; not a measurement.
{"formula": "Sr4PdTi3O12", "space_group": "P-1", "property": "band gap under pressure", "method": {"name": "r²SCAN, from cells of slightly less and more volume with the shape and atoms relaxed, at 0 K", "program": "dft", "known_error": "In our tests of r²SCAN on nine mostly stiff crystals without moments, the gap's dE/d ln V was on average 1.0 eV from the measured one and its dE/dP 7 meV per GPa, though a soft crystal's error per GPa can be many times that."}, "notes": ["The remaining notes are on the crystal's structure and ground state.", "In our tests on compounds of Rh, Ir, Pd, Pt or Au with oxygen or a halogen, the gap in r²SCAN was typically 30 to 50% narrower than HSE06's, which may itself be too wide."], "caution": "Some of these results are doubtful; see the notes after them.", "structure": {"cell": {"a": 5.515, "b": 5.515, "c": 7.85, "alpha": 90, "beta": 90.06, "gamma": 90}, "sites": [["Sr", "2i", 0.0004, 0.4999, 0.7481], ["Sr", "2i", 0.4995, 0.9997, 0.2519], ["Pd", "1a", 0, 0, 0], ["Ti", "1b", 0, 0, 0.5], ["Ti", "1e", 0.5, 0.5, 0], ["Ti", "1h", 0.5, 0.5, 0.5], ["O", "2i", -0.0001, 0.9955, 0.2528], ["O", "2i", 0.2205, 0.2853, 0.002], ["O", "2i", 0.2339, 0.7337, 0.5018], ["O", "2i", 0.2663, 0.2339, 0.4982], ["O", "2i", 0.2853, 0.7795, 0.9979], ["O", "2i", 0.5, 0.4963, 0.7497]], "relaxed_in": "r²SCAN", "starting_structure": "a guess, made by putting other elements into another crystal's structure, and relaxing or resizing it with learned potentials"}, "values": {"gap_slope_with_pressure_meV_per_GPa": null, "gap_slope_with_log_volume_eV": null, "least_direct_gap_slope_with_log_volume_eV": null, "hydrostatic_bulk_modulus_GPa": null}, "ground_state": {"method": "r²SCAN", "program": "dft", "energy_above_hull_meV_per_atom": 0, "band_gap_eV": 1.16, "magnetic_order": "none"}, "notes_on_the_results": {"notes": ["Under pressure the cell's shape doesn't follow smoothly, so the numbers that follow may be far off, and don't count as results. With 2% less and more volume (steps of 0.02 in ln V), and the shape and atoms relaxed, the pressure changes by +3.85 and −3.52 GPa, which is a bulk modulus of 184 GPa. Each 1% of volume changes a by 0.31%, b by 0.35% and c by 0.34%, and the angles too. The r²SCAN gap changes by +63 meV when squeezed and by −68 meV when stretched, so dE/d ln V is −3.27 eV and dE/dP is 17.8 meV per GPa. The least direct gap is given no slope, since the cell folds the bands of a smaller one.", "Its elastic constants didn't settle whether the structure is mechanically stable, and these results are for it with its symmetry kept.", "The remaining notes are on the crystal's structure and ground state.", "The crystal's structure is within 0.1 Å of space group P4/m."]}, "run_times": {"this_property": ["r²SCAN relaxation in a fixed cell, 11 runs (20 atoms, 150 k-points): from 21 s (2 steps) to 56 s (8 steps) on 16 vCPUs (AMD EPYC), summing to 8.3 min.", "r²SCAN single point with band energies, 3 runs (20 atoms, 36 k-points): from 10 s (bands at 68 k-points) to 13 s (bands at 96 k-points) on 16 vCPUs (AMD EPYC), summing to 34 s.", "Together these used 2.4 vCPU-hours."]}}